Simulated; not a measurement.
{"material": "amorphous Ta₅₇Bi₄₃ oxide", "nominal_atomic_percent": {"Bi": 14.01, "O": 67.43, "Ta": 18.57}, "how_its_cells_were_made": "The learned potential PET-MAD-S 1.6 cooled 6 melts of about 98 atoms (starting temperature 4200 to 4500 K) at 92 to 99 K/ps, with its pressure corrected to DFT's, to 45% of their starting temperature, and then to 300 K in a few ps. VASP, in r²SCAN+rVV10 without spin, then relaxed each glass's atoms and volume at 0 K. Springs kept the hot anions from pairing. So fast a quench leaves more disorder than a real glass has, and the composition may really crystallise or unmix.", "cells": 6, "density": {"method": "The volume that VASP's r²SCAN+rVV10 gave after the learned potential's quench.", "known_error": "It was 4% from the measured density (root mean square) in 45 oxide glasses and dense films.", "g_per_cm3": 8.29}, "thermal_conductivity": {"method": "Calculated by the harmonic theory of Allen and Feldman, in r²SCAN+rVV10 without spin, by our plane-wave PAW DFT code. That relaxed each cell's atoms again at its volume, to 0.003 eV/Å, and found its force constants by perturbation theory, at 500 eV and Γ. They were interpolated to 4×4×4 wavevectors, with the long-ranged forces of the Born charges. A mode's diffusivity sums its couplings to the others by the heat flux, and we gave that sum's delta function a Gaussian's standard deviation of 0.96 to 1 meV, which is four spacings of the lower half of the modes. The modes have Bose–Einstein statistics, and the structure is frozen at every temperature. Anharmonicity, the long free paths of sound waves, any electrons' heat and a film's interfaces are left out.", "known_error": "It usually reads low, and it failed its check on films. For about 55 bulk oxide glasses at room temperature, it gave a median 0.8 of the measured value, and 0.65 to 1.1 for eight in ten. About a quarter of those were measured as diffusivities, which we multiplied by our own heat capacities. For 19 oxide and nitride films the median was 0.8 too, but that range was 0.5 to 1.6, and it predicted the changes between one laboratory's films no better than assuming none. In–Zn and In–Ga–Zn oxides read 0.45 to 0.75, and no oxide of Hf or Zr could be checked. Other temperatures are nearly unchecked, and the cold values can be much lower still, as Si₃N₄'s was at 100 K.", "numerical_tests": "In tests on three to fourteen oxide cells each, other k-points, a higher cutoff or HSE06 moved the value at 300 K by under 2%. Twice the atoms moved Al₂O₃'s by 2%, and SiO₂'s by −1 ± 8%. VASP's force constants, with our own sum, agreed within 3% in two cells.", "cautions": ["Some of these results are doubtful; see the notes after them."], "at_300_k_w_per_m_k": 0.612, "its_standard_error_over_the_cells": 0.01, "by_cell_at_300_k_w_per_m_k": {"1": 0.613, "2": 0.604, "3": 0.628, "4": 0.581, "5": 0.584, "6": 0.662}, "thermal_diffusivity_at_300_k_mm2_per_s": 0.282, "by_temperature_w_per_m_k": {"100 K": 0.317, "150 K": 0.426, "200 K": 0.508, "250 K": 0.568, "300 K": 0.612, "400 K": 0.668, "500 K": 0.7, "600 K": 0.719}, "notes_on_the_results": {"cautions": ["In cells 5 and 6, some interpolated modes away from Γ are imaginary, and are left out."]}}, "minimum_thermal_conductivity": {"method": "Cahill and Pohl's formula, for comparison, with the speeds of sound from Voigt's averages of VASP's r²SCAN+rVV10 elastic constants. For those a learned potential proposed how the ions follow a strain.", "known_error": "For about 75 oxides and nitrides, the value at 300 K was a median 1.0 times the measured one, and 0.7 to 1.6 for eight in ten. Such cells' Young's moduli average about a fifth under the measured ones, so the speeds are probably a tenth low.", "longitudinal_and_transverse_speeds_km_per_s": [3.26, 1.82], "at_300_k_w_per_m_k": 0.61, "at_high_temperature_w_per_m_k": 0.64}, "thermodynamics": {"method": "Our harmonic sums over the same r²SCAN+rVV10 modes of our DFT code, at constant volume.", "known_error": "They weren't checked against measurements. They leave out anharmonicity, expansion, the glass transition and the configurational entropy.", "heat_capacity_j_per_g_k": {"100 K": 0.128, "150 K": 0.177, "200 K": 0.214, "250 K": 0.242, "300 K": 0.262, "400 K": 0.289, "500 K": 0.304, "600 K": 0.313}, "vibrational_entropy_at_300_k_j_per_k_and_mole_of_atoms": 23.8, "zero_point_energy_mev_per_atom": 63.3}, "vibrations": {"method": "Our sums over the same harmonic r²SCAN+rVV10 modes and Allen–Feldman diffusivities of our DFT code, with the cells pooled. A participation ratio is 1 where all atoms share a mode's energy equally.", "known_error": "They weren't checked against measurements. In four cells of various glasses, VASP's wavenumbers agreed within about 5 cm⁻¹ (root mean square). So small a cell describes the lowest band poorly, and overstates a localised mode's participation ratio.", "columns": ["per cent of the modes", "their mean diffusivity in mm²/s", "per cent of the conductivity at 300 K", "their mean participation ratio at Γ", "per cent of the infrared intensity at Γ, by the Born charges of every cell"], "by_wavenumber_per_cm": {"0 to 50": [5.0, 0.5, 11.4, 0.21, 0.5], "50 to 100": [11.9, 0.301, 16.3, 0.23, 1.7], "100 to 150": [10.1, 0.252, 11.2, 0.32, 3.7], "150 to 200": [8.8, 0.221, 8.4, 0.36, 3.5], "200 to 250": [8.0, 0.256, 8.5, 0.34, 6.7], "250 to 300": [7.0, 0.3, 8.3, 0.35, 9.7], "300 to 350": [6.6, 0.297, 7.4, 0.32, 9.8], "350 to 400": [6.4, 0.284, 6.5, 0.29, 8.0], "400 to 450": [5.9, 0.252, 4.9, 0.25, 7.7], "450 to 500": [5.0, 0.224, 3.4, 0.21, 7.4], "500 to 550": [4.5, 0.243, 3.0, 0.19, 8.6], "550 to 600": [4.2, 0.271, 2.8, 0.19, 6.8], "600 to 650": [4.2, 0.288, 2.7, 0.21, 8.3], "650 to 700": [3.3, 0.32, 2.2, 0.22, 5.8], "700 to 750": [2.4, 0.345, 1.5, 0.19, 6.0], "750 to 800": [1.7, 0.288, 0.8, 0.18, 1.9], "800 to 850": [2.1, 0.138, 0.4, 0.15, 1.4], "850 to 900": [1.9, 0.108, 0.3, 0.1, 1.6], "900 to 950": [0.8, 0.065, 0.1, 0.07, 0.5], "950 to 1000": [0.3, 0.018, 0.0, 0.04, 0.3]}}, "dielectric_response": {"method": "Perturbation theory in r²SCAN+rVV10 by our DFT code, on a shifted 2×2×2 mesh, with the ions' part from the harmonic modes at Γ. One soft mode can dominate that part in a cell, so these are medians over every cell.", "known_error": "These weren't themselves checked against measurements. In 356 oxide cells both constants were a median 2% above those of a method in VASP, whose static constant erred by about 25% against measured oxides. That one was 1.6 to 1.8 times too high for five of nine films with much La or Zr, and only 0.4 to 0.6 of the four highest measured constants, those of Nb₂O₅, SrTa₂O₆, LaLuO₃ and a bismuth borate.", "electronic_dielectric_constant": 4.79, "static_dielectric_constant": 29.2, "mean_born_charges_e": {"Bi": 4.42, "O": -2.59, "Ta": 6.05}}, "run_times": ["r²SCAN+rVV10 relaxation, perturbation theory with a field and Allen–Feldman sums in our DFT code, 6 runs (98 to 99 atoms): 570 to 764 s each on 16 vCPUs (AMD EPYC)."]}